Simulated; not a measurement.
{"formula": "LiFeAs", "space_group": "P4/nmm", "property": "relaxed structure and formation energy", "method": {"name": "r²SCAN", "program": "dft", "known_error": "On magnetic metals in our tests, it missed measured formation enthalpies by 0.08 eV per atom and volumes by 2% on average. Its competing phases and elements may have used any of our builds. Put on one zero, their energies agreed within 0.13 meV per atom in nine of ten, but about one magnetic run in fifty ended in another state."}, "notes": ["A learned potential took the relaxation's first steps, and DFT finished it. No distortion of lower symmetry was looked for, except any that an order of spins or orbitals brings, so the crystal may be unstable against one.", "The hull is built from a list of measured and predicted phases of these elements, in the same method. Most of those were relaxed by a learned potential and then loosely by DFT, which in a few left the potential's cell as it was.", "In our tests the cohesive energies of 22 transition metals missed by 0.4 eV per atom on average, and a compound carries its elements' errors in proportion.", "The formation energy is relative to bcc Li, ferromagnetic bcc Fe and black As (not its usual form).", "r²SCAN puts the magnetic metals Cr, Fe and Co too low in energy beside many of their compounds, so one that has been made can seem unstable, most of all where that element is among its competing phases. In our tests, the formation energies of CoSb, Co₂P, Zr₂Co, HfCo₂, FeGe, FeSi and Cr₃Si lay about 0.1 to 0.2 eV per atom above measured ones, but those of Pt's alloys with Cr or Fe (CrPt₃, FePt, FePt₃ and Fe₃Pt) lay about as far below.", "In square sheets of Fe in tetrahedra, r²SCAN gives moments that are too large, and often a gap. Real crystals with such sheets are mostly metals, with smaller moments or, as in FeSe and LiFeAs, no magnetic order.", "r²SCAN can give a metal moments that are too large, or that the real one lacks, and can choose the wrong order."], "caution": "Some of these results are doubtful; see the notes after them.", "structure": {"origin_choice": 2, "cell": {"a": 3.864, "c": 6.322}, "sites": [["Li", "2c", 0.25, 0.25, 0.3425], ["Fe", "2a", 0.75, 0.25, 0], ["As", "2c", 0.25, 0.25, 0.7628]], "relaxed_in": "r²SCAN", "before_relaxation": {"source": "a measured one from the Crystallography Open Database", "space_group": "P4/nmm", "origin_choice": 2, "cell": {"a": 3.768, "c": 6.315}, "sites": [["Li", "2c", 0.25, 0.25, 0.345], ["Fe", "2a", 0.75, 0.25, 0], ["As", "2c", 0.25, 0.25, 0.7637]]}}, "values": {"formation_energy_eV_per_atom": -0.492, "energy_above_hull_meV_per_atom": 0, "cohesive_energy_eV_per_atom": 3.53, "band_gap_eV": 0.0, "states_at_fermi_level_per_eV_per_atom": 0.08, "unenhanced_sommerfeld_coefficient_mJ_per_K2_per_mol_of_atoms": 0.18, "density_g_per_cm3": 4.84, "volume_Å3_per_atom": 15.74, "magnetic_order": "antiferromagnetic", "kind_of_order_is_decided_in_this_method": true, "net_moment_μB_per_formula_unit": 0.0, "dimensions_of_bonding": 3, "is_polar": false, "nearest_neighbours_Å": {"Fe–As": 2.45, "Li–As": 2.66}, "neighbours": {"Li": "5 As (1 at 2.66 and 4 at 2.81 Å) and 4 Fe at 2.90 Å", "Fe": "4 As at 2.45 Å, 4 Fe at 2.73 Å and 4 Li at 2.90 Å [FeAs₄ tetrahedron, angles 104 to 112°]", "As": "4 Fe at 2.45 Å and 5 Li (1 at 2.66 and 4 at 2.81 Å)"}, "shortest_distances_of_other_pairs_Å": {"Li–Li": 3.38}, "lowest_mixture_of_other_formulas": [{"formula": "Li19Fe20As20", "space_group": "P1", "share_of_atoms": 0.959, "formation_energy_eV_per_atom": -0.474, "structure_is_from": "the Materials Project"}, {"formula": "Li3As", "space_group": "P6_3/mmc", "share_of_atoms": 0.033, "formation_energy_eV_per_atom": -0.823, "structure_is_from": "the Materials Project"}, {"formula": "Fe", "share_of_atoms": 0.008}], "energy_above_that_mixture_meV_per_atom": -11}, "measured": ["Measured at 100 K: a = 3.768 Å and c = 6.315 Å (Morozov et al., Crystal Growth & Design, 2010; COD 4501852). The relaxed volume is 5.3% larger. In the measured cell, the relaxed fractional coordinates put every atom within 0.02 Å of its measured place.", "Measurements find no magnetic order, down to 1.5 K, by muon-spin rotation, on a polycrystal (Wright et al., arXiv:1308.1534, 2013).", "The measured bulk modulus is 57.3 GPa, by x-ray diffraction under pressure, on a powder (Mito et al., Journal of the American Chemical Society, 2009).", "The measured Debye temperature is 310 K, fitted between 13 and 20 K in a 9 T field, from the heat capacity's T³ term, on a single crystal (Stockert et al., arXiv:1011.4246, 2010).", "The measured superconducting critical temperature is 18 K, by magnetic susceptibility, on a polycrystal (Tapp et al., arXiv:0807.2274, 2008).", "The measured Sommerfeld coefficient is 10 mJ/K² per mole of formula units, above the critical temperature, by relaxation calorimetry, on a single crystal (Stockert et al., arXiv:1011.4246, 2010).", "The measured highest quadrupole resonance of its As atoms is 21.12 MHz, for ⁷⁵As, at 20 K, by nuclear quadrupole resonance, on a powder (Li et al., arXiv:1004.1688, 2010).", "Measured: Sommerfeld coefficient 3.33 mJ/(K² mol of atoms) (above the critical temperature, by relaxation calorimetry, on a single crystal).", "Measured: volume 14.94 Å³/atom (100 K, diffraction)."], "notes_on_the_results": {"notes": ["The states at the Fermi level are averaged over about 0.1 eV. Its bands overlap so little that this average may be what gives it most of them, so they and the Sommerfeld coefficient are only rough.", "Its volume ends 5% larger than in the measured structure from which it began, which is beyond the usual error.", "Through its 5 As, Li shares edges with 8 Li and 4 Fe, and corners with 4 Li (Li–As–Li 153°) and 12 Fe. Through its 4 As, Fe shares edges with 4 Li and 4 Fe, and corners with 12 Li and 4 Fe (Fe–As–Fe 104°).", "Learned potentials relaxed some other structures of this formula and put them higher, and DFT didn't calculate them, so one may still be lower.", "In its magnetic order, a distortion strains the crystal by up to 2.1%, which is averaged out in the structure that is given.", "It has no gap, as the valence and conduction bands overlap, by at least 0.18 eV."]}, "run_times": {"relaxation_and_ground_state": ["r²SCAN single point, 14 runs: from 6 s (6 atoms, 486 k-points, light settings) to 16 s (12 atoms, 256 k-points, spin-polarised, light settings) on 4 vCPUs (AMD EPYC), summing to 2.5 min.", "r²SCAN single point, 12 runs (spin-polarised): from 4 s (12 atoms, 245 k-points, light settings) to 13 s (12 atoms, 512 k-points) on 16 vCPUs, summing to 1.7 min.", "r²SCAN relaxation, 3 runs (6 atoms): from 7 s (400 k-points, 4 steps) to 22 s (400 k-points, spin-polarised, 8 steps) on 4 vCPUs (AMD EPYC), summing to 41 s.", "r²SCAN relaxation, 6 runs (12 atoms, spin-polarised): from 8 s (200 k-points, 2 steps) to 17 s (224 k-points, 7 steps) on 16 vCPUs, summing to 78 s.", "r²SCAN single point with band energies, 3 runs (12 atoms, 512 k-points, spin-polarised): from 12 s (bands at 10 k-points) to 28 s (bands at 656 k-points) on 16 vCPUs (AMD EPYC), summing to 64 s.", "Together these used 78 vCPU-minutes."]}}